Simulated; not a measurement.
{"formula": "RhSi2O(PO4)3", "space_group": "P321", "property": "electronic permittivity and Born charges", "method": {"name": "HSE06 perturbation theory, with the ions held, on the structure from r²SCAN", "program": "dft", "known_error": "In our tests of HSE06 on 19 crystals without moments, the electronic permittivity was typically 2% from the measured one, and at worst 35% too low."}, "notes": ["The indices and the reflectance, at normal incidence, hold well below the gap and above the vibrations, and the polarisability is by Clausius and Mossotti's relation. A single permittivity is a mean over directions, and the single index and the reflectance follow from the mean electronic permittivity. The principal indices are listed lowest first, and the birefringence is their spread.", "Tensors have x along a and y in the plane of a and b, and a Born tensor is that of the atom at its site's listed position, with a row for each direction of the field. An element's sites are numbered in the structure's order.", "The structure's stability wasn't tested in HSE06.", "The remaining notes are on the crystal's structure and ground state.", "In our tests on compounds of Rh, Ir, Pd, Pt or Au with oxygen or a halogen, the gap in r²SCAN was typically 30 to 50% narrower than HSE06's, which may itself be too wide."], "structure": {"cell": {"a": 8.124, "c": 8.752}, "sites": [["Rh", "2c", 0, 0, 0.2455], ["Si", "2d", "1/3", "2/3", 0.1343], ["Si", "2d", "1/3", "2/3", 0.4991], ["P", "3e", 0.2871, 0, 0], ["P", "3f", 0.7193, 0, 0.5], ["O", "2d", "1/3", "2/3", 0.3171], ["O", "6g", 0.0986, 0.8601, 0.3734], ["O", "6g", 0.1029, 0.2438, 0.8775], ["O", "6g", 0.1462, 0.4818, 0.0726], ["O", "6g", 0.153, 0.6755, 0.5693]], "relaxed_in": "r²SCAN", "starting_structure": "a calculated one from the Materials Project"}, "values": {"electronic_permittivity": 2.62, "refractive_index": 1.62, "principal_refractive_indices": [1.607, 1.607, 1.639], "birefringence": 0.032, "reflectance_below_the_gap": 0.056, "electronic_polarisability_Å3_per_formula_unit": 20.9, "electronic_permittivity_tensor": [[2.58, 0, 0], [0, 2.58, 0], [0, 0, 2.69]], "born_charges_e": [{"site": "Rh", "mean": 2.73, "tensor": [[2.41, 0.11, 0], [-0.11, 2.41, 0], [0, 0, 3.39]]}, {"site": "Si1", "mean": 3.91, "tensor": [[4.05, -0.51, 0], [0.51, 4.05, 0], [0, 0, 3.65]]}, {"site": "Si2", "mean": 3.67, "tensor": [[3.95, 0.34, 0], [-0.34, 3.95, 0], [0, 0, 3.09]]}, {"site": "P1", "mean": 4.09, "tensor": [[4.61, 0, 0], [0, 3.43, -0.91], [0, 0.59, 4.22]]}, {"site": "P2", "mean": 3.81, "tensor": [[4.31, 0, 0], [0, 3.4, -0.59], [0, 1.47, 3.72]]}, {"site": "O1", "mean": -1.8, "tensor": [[-1.21, 0, 0], [0, -1.21, 0], [0, 0, -2.97]]}, {"site": "O2", "mean": -1.51, "tensor": [[-1.05, 0.56, -0.54], [0.27, -1.56, 0.81], [-0.08, 1.01, -1.92]]}, {"site": "O3", "mean": -1.52, "tensor": [[-1.12, 0.32, 0.4], [0.62, -1.49, -0.86], [0.79, -0.63, -1.95]]}, {"site": "O4", "mean": -1.96, "tensor": [[-1.26, -0.51, -0.33], [-0.81, -3.24, -1.0], [-0.24, -0.78, -1.39]]}, {"site": "O5", "mean": -1.79, "tensor": [[-3.11, 0.37, -0.13], [0.56, -1.17, 0.07], [0.18, 0.15, -1.1]]}]}, "ground_state": {"method": "r²SCAN", "program": "dft", "energy_above_hull_meV_per_atom": 6, "magnetic_order": "none"}, "run_times": {"this_property": ["HSE06 single point (38 atoms, 18 k-points): 47 s on 16 vCPUs (Intel Xeon).", "HSE06 DFPT permittivity and Born charges with their ground state (38 atoms, 18 k-points, further k-points of its own for the field's response): 2.4 min on 32 vCPUs (Intel Xeon).", "Together these used 89 vCPU-minutes."]}}